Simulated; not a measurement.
{"formula": "In2SnSe5", "space_group": "P1", "property": "infrared spectrum", "method": {"name": "r²SCAN+rVV10, from the harmonic vibrations at Γ and the Born charges, with the response to a field in r²SCAN", "program": "dft", "known_error": "In our tests of r²SCAN on 200 measured infrared and Raman lines of 41 crystals, half of the frequencies were within 1.6% and nine in ten within 7%, soft ones worst, but no intensity was compared with a measurement."}, "notes": ["By symmetry, the optical modes are 21A, seen in both Raman and infrared spectra.", "Only a few kinds of bond are examined in naming a mode's motion, so it may also stretch others.", "The lines are at their harmonic, transverse frequencies. Stability away from Γ wasn't calculated. Intensities are areas, averaged over directions and for a mole of the formula as it's written. A relative one has the largest as 100. Only the main shares of the kinetic energy are given.", "The values leave out spin–orbit coupling.", "The remaining notes are on the crystal's structure and ground state.", "The gap in r²SCAN+rVV10 is typically 20 to 30% too narrow, by our tests."], "caution": "Some of these results are doubtful; see the notes after them.", "values": {"infrared_active_lines": 21, "strongest_line_cm-1": 232, "its_intensity_km_per_mol": 161, "total_intensity_km_per_mol": 1312, "highest_polar_longitudinal_frequency_cm-1": 266, "lines": [{"frequency_cm-1": 32, "symmetry": "A", "relative_intensity": 5, "raman_active": true, "kinetic_energy": "Se 72%, In 21%"}, {"frequency_cm-1": 44, "symmetry": "A", "relative_intensity": 2, "raman_active": true, "kinetic_energy": "Se 85%"}, {"frequency_cm-1": 50, "symmetry": "A", "relative_intensity": 25, "raman_active": true, "kinetic_energy": "Se 87%"}, {"frequency_cm-1": 59, "symmetry": "A", "relative_intensity": 3, "raman_active": true, "kinetic_energy": "In 49%, Se 49%"}, {"frequency_cm-1": 67, "symmetry": "A", "relative_intensity": 4, "raman_active": true, "kinetic_energy": "Se 46%, In 30%, Sn 24%"}, {"frequency_cm-1": 71, "symmetry": "A", "relative_intensity": 9, "raman_active": true, "kinetic_energy": "Se 41%, In 36%, Sn 23%"}, {"frequency_cm-1": 85, "symmetry": "A", "relative_intensity": 3, "raman_active": true, "kinetic_energy": "Se 43%, In 36%, Sn 21%"}, {"frequency_cm-1": 93, "symmetry": "A", "relative_intensity": 2, "raman_active": true, "kinetic_energy": "Se 51%, In 39%"}, {"frequency_cm-1": 99, "symmetry": "A", "relative_intensity": 7, "raman_active": true, "kinetic_energy": "Se 46%, In 33%, Sn 21%"}, {"frequency_cm-1": 137, "symmetry": "A", "relative_intensity": 28, "raman_active": true, "kinetic_energy": "Se 78%, In 17%", "motion": "stretches In–Se"}, {"frequency_cm-1": 148, "symmetry": "A", "relative_intensity": 13, "raman_active": true, "kinetic_energy": "Se 75%, In 23%"}, {"frequency_cm-1": 158, "symmetry": "A", "relative_intensity": 99, "raman_active": true, "kinetic_energy": "Se 77%"}, {"frequency_cm-1": 174, "symmetry": "A", "relative_intensity": 71, "raman_active": true, "kinetic_energy": "Se 84%", "motion": "stretches In–Se"}, {"frequency_cm-1": 192, "symmetry": "A", "relative_intensity": 21, "raman_active": true, "kinetic_energy": "Se 67%, Sn 19%"}, {"frequency_cm-1": 196, "symmetry": "A", "relative_intensity": 89, "raman_active": true, "kinetic_energy": "Se 64%, In 29%", "motion": "stretches In–Se"}, {"frequency_cm-1": 201, "symmetry": "A", "relative_intensity": 96, "raman_active": true, "kinetic_energy": "Se 79%, In 18%", "motion": "stretches In–Se"}, {"frequency_cm-1": 211, "symmetry": "A", "relative_intensity": 48, "raman_active": true, "kinetic_energy": "Se 80%, In 19%", "motion": "stretches In–Se"}, {"frequency_cm-1": 229, "symmetry": "A", "relative_intensity": 76, "raman_active": true, "kinetic_energy": "Se 55%, In 44%", "motion": "stretches In–Se"}, {"frequency_cm-1": 232, "symmetry": "A", "relative_intensity": 100, "raman_active": true, "kinetic_energy": "Se 57%, Sn 38%", "motion": "stretches Sn–Se"}, {"frequency_cm-1": 249, "symmetry": "A", "relative_intensity": 57, "raman_active": true, "kinetic_energy": "Se 53%, In 43%", "motion": "stretches In–Se"}, {"frequency_cm-1": 258, "symmetry": "A", "relative_intensity": 58, "raman_active": true, "kinetic_energy": "Se 52%, Sn 45%", "motion": "stretches Sn–Se"}]}, "structure": {"cell": {"a": 6.569, "b": 6.496, "c": 6.997, "alpha": 70.4, "beta": 70.43, "gamma": 69.76}, "sites": [["In", "1a", 0, 0, 0], ["In", "1a", 0.4419, 0.3858, 0.8248], ["Sn", "1a", 1.0078, 0.5874, 0.5747], ["Se", "1a", 0.0105, 0.6144, 0.9385], ["Se", "1a", 0.2162, 0.8541, 0.2907], ["Se", "1a", 0.2765, 0.1749, 0.6564], ["Se", "1a", 0.6005, 0.213, 0.1382], ["Se", "1a", 0.6604, 0.6114, 0.4888]], "relaxed_in": "r²SCAN+rVV10", "starting_structure": "a calculated one from the Alexandria database"}, "ground_state": {"method": "r²SCAN+rVV10", "program": "dft", "energy_above_hull_meV_per_atom": 112, "magnetic_order": "none"}, "notes_on_the_results": {"notes": ["The second strongest line, at 158 cm⁻¹, is 99% as strong as the strongest, so a small error could make them change places.", "The Born charges, as means over directions and each element's atoms, are 2.78 for In, 2.88 for Sn and −1.69 for Se. A line's dipole needn't follow from the mean Born charges, since their principal values run from 1.51 to 3.61 for In, from 1.93 to 3.78 for Sn and from −2.94 to −0.62 for Se."]}, "run_times": {"this_property": ["r²SCAN+rVV10 finite-difference Γ-point phonons with their ground state (8 atoms, 100 k-points): 2.6 min on 16 vCPUs (AMD EPYC).", "r²SCAN DFPT permittivity and Born charges with their ground state (8 atoms, 100 k-points, further k-points of its own for the field's response): 3.1 min on 16 vCPUs (Intel Xeon).", "Together these used 93 vCPU-minutes."]}}